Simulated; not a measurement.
{"formula": "Cs2UBr4F2", "space_group": "C2/m", "property": "Bader charges", "method": {"name": "r²SCAN+U (U = 1 eV on uranium), with Bader's analysis of the density", "program": "our DFT code", "known_error": "In our tests on over 100 crystals, our DFT code's and VASP's mean charges of an element differed by 0.01 e in the median, and by about 0.3 e at most, in perchlorates, where our DFT code's match a calculation with all the electrons."}, "notes": ["A Bader charge is not an oxidation state: in a salt it's usually smaller, and in an alloy it also counts how the atoms share the space.", "Our own script averages the atoms' charges, and gives any maximum of the density on a bond between two like atoms of a non-metal or metalloid to those atoms.", "The values leave out spin–orbit coupling.", "The remaining notes are on the crystal's structure and ground state.", "The ground state's moments on uranium are the spins alone, without the orbital moments that spin–orbit coupling brings. The real moments on uranium, and their order, may be quite different, or they may vanish.", "In our tests on UO₂, CeO₂ and CeF₃, the gap in r²SCAN+U was about 1 to 3 eV too narrow (against the measured gaps in Chen and Kaltsoyannis, J. Phys. Chem. C 126, 11426, 2022; Lukens et al., Chemical Science, 2023; and Itoh et al., Journal of Luminescence, 2009).", "With spin–orbit coupling a gap in r²SCAN+U is usually too narrow, so it needn't be nearer the real one than the gap without.", "r²SCAN+U can choose the wrong magnetic order, or give one to a crystal that really has none."], "caution": "The crystal's structure or ground state is in some doubt; see the notes after the results.", "values": {"mean_charges_e": {"Cs": 0.88, "U": 2.51, "Br": -0.71, "F": -0.71}, "mean_basin_volumes_Å3": {"Cs": 39.9, "U": 19.4, "Br": 42.1, "F": 19.7}}, "structure": {"cell": {"a": 12.526, "b": 8.203, "c": 6.13, "beta": 101.59}, "sites": [["Cs", "4i", 0.3325, 0, 0.6748], ["U", "2a", 0, 0, 0], ["Br", "8j", 0.1026, 0.252, 0.7958], ["F", "4i", 0.1339, 0, 0.2626]], "relaxed_in": "r²SCAN+U (U = 1 eV on uranium)", "starting_structure": "a calculated one, made by putting other elements into a structure from the Materials Project or the Crystallography Open Database and relaxing it with the learned potential PET-OMat"}, "ground_state": {"method": "r²SCAN+U", "program": "our DFT code", "energy_above_hull_meV_per_atom": 25, "magnetic_order": "ferromagnetic", "kind_of_order_is_decided_in_this_method": false}, "notes_on_the_results": {"notes": ["The remaining notes are on the crystal's structure and ground state.", "The magnetic order is undecided, since the lowest states are too close to rank with confidence.", "The gap depends on the order: in r²SCAN+U and on the same k-points, another state, with opposed spins and no net moment, has a gap that is 0.07 eV wider."]}, "run_times": {"this_property": ["Our DFT code, r²SCAN+U single point with Bader charges (9 atoms, 144 k-points, spin-polarised): 46 s on 16 vCPUs (Intel Xeon)."]}}